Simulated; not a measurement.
{"material": "amorphous Si₇₈B₁₂Al₁₀ oxynitride with 20% N", "nominal_atomic_percent": {"Al": 3.68, "B": 4.41, "N": 12.64, "O": 50.57, "Si": 28.7}, "how_its_cells_were_made": "The learned potential PET-MAD-S 1.6 cooled 6 melts of about 100 atoms (starting temperature 4300 to 4500 K) at 120 K/ps, with its pressure corrected to DFT's, to 45% of their starting temperature, and then to 300 K in a few ps. VASP, in r²SCAN+rVV10 without spin, then relaxed each glass's atoms and volume at 0 K. Springs kept the hot anions from pairing. So fast a quench leaves more disorder than a real glass has, and the composition may really crystallise or unmix.", "caution": "Some of these results are doubtful; see the notes after them.", "cell": "Number 6 of 6. One cell's values scatter about the glass's.", "atoms_in_the_cell": {"Al": 3, "B": 4, "N": 13, "O": 51, "Si": 30}, "structure": {"method": "A learned potential's quench, last relaxed in r²SCAN+rVV10 by our DFT code.", "cubic_cell_side_angstrom": 11.467, "positions_angstrom": {"Al": [[6.87, 7.27, 0.82], [11.14, 2.94, 0.13], [8.16, 5.64, 5.9]], "B": [[7.1, 10.86, 4.63], [2.31, 3.7, 10.43], [0.69, 1.66, 10.01], [9.45, 1.42, 10.18]], "N": [[1.97, 5.06, 10.52], [4.46, 8.47, 9.23], [2.27, 10.08, 10.49], [8.08, 1.53, 10.08], [6.48, 7.38, 2.63], [6.53, 5.39, 5.12], [10.57, 8.32, 5.03], [1.23, 2.76, 10.68], [6.63, 4.61, 2.78], [1.1, 7.66, 9.75], [3.95, 8.44, 6.58], [10.72, 1.44, 10.4], [3.54, 10.61, 5.42]], "O": [[1.31, 0.86, 9.11], [5.5, 4.25, 0.29], [6.71, 2.55, 4.59], [8.72, 3.12, 8.1], [8.42, 6.71, 7.17], [1.85, 8.49, 4.78], [7.16, 0.06, 0.73], [1.93, 3.5, 5.67], [1.64, 0.99, 6.13], [6.6, 1.59, 7.73], [3.12, 8.13, 0.13], [11.17, 2.49, 1.78], [5.13, 10.87, 7.76], [10.02, 8.03, 8.75], [7.91, 0.23, 3.89], [3.01, 1.76, 4.06], [6.32, 3.55, 9.37], [0.83, 6.16, 4.92], [8.74, 5.95, 9.69], [8.89, 1.73, 5.87], [0.2, 9.95, 8.73], [0.67, 7.78, 7.1], [3.62, 3.28, 10.08], [9.87, 4.06, 11.24], [10.87, 4.5, 3.43], [4.35, 1.45, 6.3], [4.39, 3.9, 4.38], [6.91, 9.52, 4.32], [2.58, 10.45, 7.9], [0.01, 2.15, 4.41], [0.61, 6.44, 2.28], [9.84, 7.9, 2.34], [7.39, 8.13, 9.12], [7.86, 5.55, 0.68], [5.09, 10.15, 11.16], [7.36, 8.91, 0.51], [5.54, 1.75, 10.99], [5.6, 9.97, 2.17], [2.86, 6.37, 8.13], [7.51, 2.74, 0.96], [5.89, 6.89, 10.92], [9.08, 2.54, 3.38], [2.06, 4.37, 3.28], [5.48, 6.56, 8.17], [10.28, 6.61, 0.24], [6.51, 11.41, 5.71], [4.39, 8.46, 3.89], [8.51, 6.58, 4.21], [11.11, 2.7, 6.94], [0.47, 8.59, 0.79], [9.27, 4.33, 5.87]], "Si": [[8.14, 1.76, 4.43], [2.01, 6.26, 9.5], [3.84, 9.29, 10.6], [1.57, 10.76, 9.08], [5.65, 0.65, 6.86], [7.4, 2.49, 8.78], [6.0, 3.98, 4.3], [0.58, 7.71, 5.46], [6.94, 6.09, 3.6], [5.92, 7.51, 9.46], [9.52, 2.99, 6.68], [5.84, 8.83, 3.28], [2.87, 3.39, 4.32], [6.86, 4.22, 1.18], [0.78, 2.33, 5.83], [3.89, 10.09, 7.08], [4.1, 7.4, 7.9], [5.14, 3.26, 10.5], [10.66, 2.89, 3.22], [0.77, 5.36, 3.51], [6.34, 10.12, 0.73], [1.62, 8.61, 11.12], [8.64, 7.21, 8.64], [3.11, 0.79, 5.41], [11.08, 7.36, 1.41], [9.66, 7.7, 3.91], [3.36, 8.94, 5.03], [7.06, 1.48, 0.03], [9.26, 5.5, 11.14], [0.1, 8.35, 8.51]]}}, "density": {"method": "The volume that VASP's r²SCAN+rVV10 gave after the learned potential's quench.", "known_error": "It was 4% from the measured density (root mean square) in 45 oxide glasses and dense films.", "g_per_cm3": 2.16}, "thermal_conductivity": {"method": "Calculated by the harmonic theory of Allen and Feldman, in r²SCAN+rVV10 without spin, by our plane-wave PAW DFT code. That relaxed the cell's atoms again at its volume, to 0.003 eV/Å, and found its force constants by perturbation theory, at 500 eV and Γ. They were interpolated to 4×4×4 wavevectors, with the long-ranged forces of the Born charges. A mode's diffusivity sums its couplings to the others by the heat flux, and we gave that sum's delta function a Gaussian's standard deviation of 1.6 meV, which is four spacings of the lower half of the modes. The modes have Bose–Einstein statistics, and the structure is frozen at every temperature. Anharmonicity, the long free paths of sound waves, any electrons' heat and a film's interfaces are left out.", "known_error": "It usually reads low, and it failed its check on films. For about 55 bulk oxide glasses at room temperature, it gave a median 0.8 of the measured value, and 0.65 to 1.1 for eight in ten. About a quarter of those were measured as diffusivities, which we multiplied by our own heat capacities. For 19 oxide and nitride films the median was 0.8 too, but that range was 0.5 to 1.6, and it predicted the changes between one laboratory's films no better than assuming none. In–Zn and In–Ga–Zn oxides read 0.45 to 0.75, and no oxide of Hf or Zr could be checked. Other temperatures are nearly unchecked, and the cold values can be much lower still, as Si₃N₄'s was at 100 K.", "at_300_k_w_per_m_k": 0.84, "along_x_y_and_z_at_300_k_w_per_m_k": [1.0, 0.75, 0.769], "by_temperature_w_per_m_k": {"100 K": 0.402, "150 K": 0.567, "200 K": 0.685, "250 K": 0.773, "300 K": 0.84, "400 K": 0.934, "500 K": 0.993, "600 K": 1.03}}, "dielectric_response": {"method": "Perturbation theory in r²SCAN+rVV10 by our DFT code, on a shifted 2×2×2 mesh, with the ions' part from the harmonic modes at Γ. One soft mode can dominate that part in a cell.", "known_error": "These weren't themselves checked against measurements. In 356 oxide cells both constants were a median 2% above those of a method in VASP, whose static constant erred by about 25% against measured oxides. That one was 1.6 to 1.8 times too high for five of nine films with much La or Zr, and only 0.4 to 0.6 of the four highest measured constants, those of Nb₂O₅, SrTa₂O₆, LaLuO₃ and a bismuth borate.", "electronic_dielectric_constant": 2.34, "static_dielectric_constant": 4.19, "mean_born_charges_e": {"Al": 2.54, "B": 2.19, "N": -1.9, "O": -1.65, "Si": 3.09}}, "notes_on_the_results": {"caution": ["In this cell, as last relaxed in r²SCAN+rVV10 by our DFT code, boron has only two neighbours within 2 Å at 1 of 4 sites. The learned potential's fast quench often leaves such atoms, which a real glass needn't have. In r²SCAN+rVV10, cells with them typically have a harmonic mode at 1,800 to 2,100 cm⁻¹, which cells without them lack."]}, "run_times": ["r²SCAN+rVV10 relaxation, perturbation theory with a field and Allen–Feldman sums in our DFT code (101 atoms): 397 s on 16 vCPUs (AMD EPYC)."]}